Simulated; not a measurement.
{"series": "Ions by the loss of I from GeFₙI2, in the gas", "what_changes": "the number of F ligands, n", "about": "These values are gathered from the members' own records, and the series may have further members that aren't given here. A pair of members is compared in the methods that have both. The methods disagree on it if two put it in opposite orders, each by more than any stated margin, and it's otherwise too close to tell if one is within that margin. Signs are counted likewise. A percentage is null where the mean size is within the margin. Agreement between methods doesn't show that they're right.", "quantities": [{"quantity": "the threshold at 0 K of dissociative attachment, with the electron on what is lost, in eV", "methods_and_checks": ["A threshold is the least energy that an electron has to bring for the parts at rest, with no barrier or resonance calculated, and a negative one means that the step gives out energy. Single points in PySCF, in a triple-zeta basis with diffuse functions (quadruple zeta for CCSD(T)), on ωB97X-D3(BJ) structures, with a shared spin–orbit shift and, unless the value is vertical, zero-point energy. A member may never have been made. Each ion has the lowest form that any start reached. Other isomers weren't searched for, and may lie lower. Thresholds of attachment aren't checked against measurements."], "members": [{"member": "e⁻ + GeI2 → GeI + I⁻", "ωB97M-V": -0.37, "PBE0-D3(BJ)": -0.23, "r²SCAN-D4": -0.27, "B2GP-PLYP-D3(BJ)": -0.2, "CCSD(T)": -0.35}, {"member": "e⁻ + GeFI2 → GeFI + I⁻", "ωB97M-V": -2.21, "PBE0-D3(BJ)": -1.96, "r²SCAN-D4": -1.95, "B2GP-PLYP-D3(BJ)": -2.02, "CCSD(T)": -2.17}, {"member": "e⁻ + GeF2I2 → GeF2I + I⁻", "ωB97M-V": -0.51, "PBE0-D3(BJ)": -0.44, "r²SCAN-D4": -0.53, "B2GP-PLYP-D3(BJ)": -0.35, "CCSD(T)": -0.39}], "agreement": {"margin": 0.05, "all methods": {"on_each_member's_sign": {"agree": 3, "disagree": 0}, "on_each_pair's_order": {"agree": 2, "disagree": 0, "too_close_to_tell": 1}}, "PBE0-D3(BJ) against ωB97M-V": {"on_each_member's_sign": {"agree": 3, "disagree": 0}, "on_each_pair's_order": {"agree": 3, "disagree": 0}, "mean_difference": 0.153, "mean_absolute_difference_as_percent_of_the_mean_size": 14.9, "mean_absolute_difference_in_changes_between_members_as_percent_of_their_mean_size": 9.8}, "r²SCAN-D4 against ωB97M-V": {"on_each_member's_sign": {"agree": 3, "disagree": 0}, "on_each_pair's_order": {"agree": 3, "disagree": 0}, "mean_difference": 0.113, "mean_absolute_difference_as_percent_of_the_mean_size": 12.3, "mean_absolute_difference_in_changes_between_members_as_percent_of_their_mean_size": 15.2}, "B2GP-PLYP-D3(BJ) against ωB97M-V": {"on_each_member's_sign": {"agree": 3, "disagree": 0}, "on_each_pair's_order": {"agree": 3, "disagree": 0}, "mean_difference": 0.173, "mean_absolute_difference_as_percent_of_the_mean_size": 16.8, "mean_absolute_difference_in_changes_between_members_as_percent_of_their_mean_size": 1.6}, "CCSD(T) against ωB97M-V": {"on_each_member's_sign": {"agree": 3, "disagree": 0}, "on_each_pair's_order": {"agree": 2, "disagree": 0, "too_close_to_tell": 1}, "mean_difference": 0.06, "mean_absolute_difference_as_percent_of_the_mean_size": 5.8, "mean_absolute_difference_in_changes_between_members_as_percent_of_their_mean_size": 5.4}}}, {"quantity": "the threshold at 0 K of dissociative ionisation, in eV", "methods_and_checks": ["A threshold is the least energy that an electron has to bring for the parts at rest, with no barrier or resonance calculated, and a negative one means that the step gives out energy. Single points in PySCF, in a triple-zeta basis with diffuse functions (quadruple zeta for CCSD(T)), on ωB97X-D3(BJ) structures, with a shared spin–orbit shift and, unless the value is vertical, zero-point energy. A member may never have been made. Each ion has the lowest form that any start reached. Other isomers weren't searched for, and may lie lower. The check that follows covers only the members that are marked as within it. On 16 measured thresholds of dissociative ionisation (of halomethanes, three hydrides and three carbonyls), ωB97M-V is off by a mean of 0.25 eV (2.1%), which passes the limit of 3% that was set beforehand, as do its trends."], "members": [{"member": "e⁻ + GeI2 → GeI⁺ + I + 2 e⁻", "ωB97M-V": 9.76, "PBE0-D3(BJ)": 9.99, "r²SCAN-D4": 10.03, "B2GP-PLYP-D3(BJ)": 9.86, "CCSD(T)": 9.77}, {"member": "e⁻ + GeFI2 → GeFI⁺ + I + 2 e⁻", "ωB97M-V": 9.99, "PBE0-D3(BJ)": 10.39, "r²SCAN-D4": 10.49, "B2GP-PLYP-D3(BJ)": 10.23, "CCSD(T)": 10.14}], "agreement": {"margin": 0.05, "all methods": {"on_each_member's_sign": {"agree": 2, "disagree": 0}, "on_each_pair's_order": {"agree": 1, "disagree": 0}}, "PBE0-D3(BJ) against ωB97M-V": {"on_each_member's_sign": {"agree": 2, "disagree": 0}, "on_each_pair's_order": {"agree": 1, "disagree": 0}, "mean_difference": 0.315, "mean_absolute_difference_as_percent_of_the_mean_size": 3.2, "mean_absolute_difference_in_changes_between_members_as_percent_of_their_mean_size": 73.9}, "r²SCAN-D4 against ωB97M-V": {"on_each_member's_sign": {"agree": 2, "disagree": 0}, "on_each_pair's_order": {"agree": 1, "disagree": 0}, "mean_difference": 0.385, "mean_absolute_difference_as_percent_of_the_mean_size": 3.9, "mean_absolute_difference_in_changes_between_members_as_percent_of_their_mean_size": 100.0}, "B2GP-PLYP-D3(BJ) against ωB97M-V": {"on_each_member's_sign": {"agree": 2, "disagree": 0}, "on_each_pair's_order": {"agree": 1, "disagree": 0}, "mean_difference": 0.17, "mean_absolute_difference_as_percent_of_the_mean_size": 1.7, "mean_absolute_difference_in_changes_between_members_as_percent_of_their_mean_size": 60.9}, "CCSD(T) against ωB97M-V": {"on_each_member's_sign": {"agree": 2, "disagree": 0}, "on_each_pair's_order": {"agree": 1, "disagree": 0}, "mean_difference": 0.08, "mean_absolute_difference_as_percent_of_the_mean_size": 0.8, "mean_absolute_difference_in_changes_between_members_as_percent_of_their_mean_size": 60.9}}}, {"quantity": "the threshold at 0 K of dissociative attachment, with the electron on what remains, in eV", "methods_and_checks": ["A threshold is the least energy that an electron has to bring for the parts at rest, with no barrier or resonance calculated, and a negative one means that the step gives out energy. Single points in PySCF, in a triple-zeta basis with diffuse functions (quadruple zeta for CCSD(T)), on ωB97X-D3(BJ) structures, with a shared spin–orbit shift and, unless the value is vertical, zero-point energy. A member may never have been made. Each ion has the lowest form that any start reached. Other isomers weren't searched for, and may lie lower. Thresholds of attachment aren't checked against measurements."], "members": [{"member": "e⁻ + GeI2 → GeI⁻ + I", "ωB97M-V": 1.1, "PBE0-D3(BJ)": 1.22, "r²SCAN-D4": 1.14, "B2GP-PLYP-D3(BJ)": 1.28, "CCSD(T)": 1.07}, {"member": "e⁻ + GeFI2 → GeFI⁻ + I", "ωB97M-V": -0.69, "PBE0-D3(BJ)": -0.45, "r²SCAN-D4": -0.43, "B2GP-PLYP-D3(BJ)": -0.48, "CCSD(T)": -0.63}], "agreement": {"margin": 0.05, "all methods": {"on_each_member's_sign": {"agree": 2, "disagree": 0}, "on_each_pair's_order": {"agree": 1, "disagree": 0}}, "PBE0-D3(BJ) against ωB97M-V": {"on_each_member's_sign": {"agree": 2, "disagree": 0}, "on_each_pair's_order": {"agree": 1, "disagree": 0}, "mean_difference": 0.18, "mean_absolute_difference_as_percent_of_the_mean_size": 20.1, "mean_absolute_difference_in_changes_between_members_as_percent_of_their_mean_size": 6.7}, "r²SCAN-D4 against ωB97M-V": {"on_each_member's_sign": {"agree": 2, "disagree": 0}, "on_each_pair's_order": {"agree": 1, "disagree": 0}, "mean_difference": 0.15, "mean_absolute_difference_as_percent_of_the_mean_size": 16.8, "mean_absolute_difference_in_changes_between_members_as_percent_of_their_mean_size": 12.3}, "B2GP-PLYP-D3(BJ) against ωB97M-V": {"on_each_member's_sign": {"agree": 2, "disagree": 0}, "on_each_pair's_order": {"agree": 1, "disagree": 0}, "mean_difference": 0.195, "mean_absolute_difference_as_percent_of_the_mean_size": 21.8, "mean_absolute_difference_in_changes_between_members_as_percent_of_their_mean_size": 1.7}, "CCSD(T) against ωB97M-V": {"on_each_member's_sign": {"agree": 2, "disagree": 0}, "on_each_pair's_order": {"agree": 1, "disagree": 0}, "mean_difference": 0.015, "mean_absolute_difference_as_percent_of_the_mean_size": 5.0, "mean_absolute_difference_in_changes_between_members_as_percent_of_their_mean_size": 5.0}}}]}